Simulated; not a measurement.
{"formula": "La4Ni3Sb8", "space_group": "P-4m2", "property": "Bader charges", "method": {"name": "r²SCAN+rVV10, with Bader's analysis of the density", "program": "our DFT code", "known_error": "In our tests on over 100 crystals, our DFT code's and VASP's mean charges of an element differed by 0.01 e in the median, and by about 0.3 e at most, in perchlorates, where our DFT code's match a calculation with all the electrons."}, "notes": ["Sites are numbered by element in the order of the structure's list, and are given only where an element's atoms differ by 0.05 e or more.", "A Bader charge is not an oxidation state: in a salt it's usually smaller, and in an alloy it also counts how the atoms share the space.", "Our own script averages the atoms' charges, and gives any maximum of the density on a bond between two like atoms of a non-metal or metalloid to those atoms.", "Electrons between the atoms, as in an electride, count as an atom's unless the density has a maximum there.", "The values leave out spin–orbit coupling."], "values": {"mean_charges_e": {"La": 1.51, "Ni": -0.37, "Sb": -0.62}, "charges_of_unlike_sites_e": {"Ni1": -0.33, "Ni2": -0.33, "Ni3": -0.46, "Sb1": -0.59, "Sb2": -0.56, "Sb3": -0.73, "Sb4": -0.59}, "mean_basin_volumes_Å3": {"La": 22.7, "Ni": 14.7, "Sb": 31.3}}, "structure": {"cell": {"a": 4.397, "c": 19.94}, "sites": [["La", "2g", 0, 0.5, 0.1217], ["La", "2g", 0, 0.5, 0.617], ["Ni", "1a", 0, 0, 0], ["Ni", "1b", 0.5, 0.5, 0], ["Ni", "1c", 0.5, 0.5, 0.5], ["Sb", "2e", 0, 0, 0.2515], ["Sb", "2f", 0.5, 0.5, 0.2523], ["Sb", "2g", 0, 0.5, 0.4413], ["Sb", "2g", 0, 0.5, 0.9372]], "relaxed_in": "r²SCAN+rVV10", "starting_structure": "a calculated one from the Alexandria database"}, "ground_state": {"method": "r²SCAN+rVV10", "program": "our DFT code", "energy_above_hull_meV_per_atom": 25, "magnetic_order": "none"}, "run_times": {"this_property": ["Our DFT code, r²SCAN+rVV10 single point with Bader charges (15 atoms, 256 k-points): 39 s on 16 vCPUs (Intel Xeon)."]}}